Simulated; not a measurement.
{"formula": "Ca5As2", "space_group": "P-1", "property": "relaxed structure and formation energy", "method": {"name": "r²SCAN+rVV10", "program": "dft", "known_error": "On compounds with a large volume per atom in our tests, it missed measured formation enthalpies by 0.06 eV per atom and volumes by 1.7% on average. Its competing phases and elements may have used any of our builds. Put on one zero, their energies agreed within 0.13 meV per atom in nine of ten, but about one magnetic run in fifty ended in another state."}, "notes": ["A learned potential took the relaxation's first steps, and DFT finished it. No distortion of lower symmetry was looked for, except any that an order of spins or orbitals brings, so the crystal may be unstable against one.", "The hull is built from a list of measured and predicted phases of these elements, in the same method. Most of those were relaxed by a learned potential and then loosely by DFT, which in a few left the potential's cell as it was.", "A label such as Ca1 counts that element's sites, in the structure's order.", "The formation energy is relative to fcc Ca and grey As.", "Our list of phases has no other structure of this formula, so none was compared."], "caution": "Some of these results are doubtful; see the notes after them.", "values": {"formation_energy_eV_per_atom": -0.936, "energy_above_hull_meV_per_atom": 73, "cohesive_energy_eV_per_atom": 3.39, "band_gap_eV": 0.0, "states_at_fermi_level_per_eV_per_atom": 0.11, "unenhanced_sommerfeld_coefficient_mJ_per_K2_per_mol_of_atoms": 0.27, "density_g_per_cm3": 2.75, "volume_Å3_per_atom": 30.19, "magnetic_order": "antiferromagnetic", "kind_of_order_is_decided_in_this_method": true, "net_moment_μB_per_formula_unit": 0.0, "dimensions_of_bonding": 3, "is_polar": false, "nearest_neighbours_Å": {"Ca–As": 2.95}, "neighbours": {"Ca1": "2 As at 2.96 and 3.07 Å (142° apart) [1 more As at 3.85 Å]", "Ca2": "3 As (1 at 2.98, 1 at 3.02 and 1 at 3.27 Å) [CaAs₃, with angles of 94, 108 and 145°]", "Ca3": "3 As (1 at 3.00, 1 at 3.01 and 1 at 3.43 Å, the nearest two 102° apart) [CaAs₃, flat, with angles of 102, 111 and 147°]", "Ca4": "3 As (1 at 2.97, 1 at 3.02 and 1 at 3.11 Å) [CaAs₃, flat, with angles of 102, 104 and 154°]", "Ca5": "4 As at 2.95 to 3.04 Å [CaAs₄, with angles of 94 to 154°]", "As1": "8 Ca at 2.96 to 3.43 Å", "As2": "7 Ca at 2.95 to 3.11 Å"}, "shortest_distances_of_other_pairs_Å": {"Ca–Ca": 3.47}, "lowest_mixture_of_other_formulas": [{"formula": "Ca5As3", "space_group": "P6_3/mcm", "share_of_atoms": 0.762, "formation_energy_eV_per_atom": -1.325, "structure_is_from": "the Materials Project"}, {"formula": "Ca", "share_of_atoms": 0.238}], "energy_above_that_mixture_meV_per_atom": 73}, "structure": {"cell": {"a": 6.766, "b": 7.729, "c": 8.631, "alpha": 96.2, "beta": 109.46, "gamma": 90.17}, "sites": [["Ca", "2i", 0.0032, 0.4213, 0.1939], ["Ca", "2i", 0.1896, 0.9093, 0.177], ["Ca", "2i", 0.2007, 0.1769, 0.5669], ["Ca", "2i", 0.3656, 0.6915, 0.5669], ["Ca", "2i", 0.412, 0.2553, 0.0048], ["As", "2i", 0.2014, 0.9165, 0.8024], ["As", "2i", 0.4313, 0.5866, 0.2304]], "relaxed_in": "r²SCAN+rVV10", "before_relaxation": {"source": "a guess, made by putting other elements into a known structure and scaling its cell", "space_group": "C2/c", "cell": {"a": 16.346, "b": 6.822, "c": 7.823, "beta": 97.28}, "sites": [["Ca", "4e", 0, 0.0798, 0.25], ["Ca", "8f", 0.0902, 0.4008, 0.9191], ["Ca", "8f", 0.2165, 0.0794, 0.3196], ["As", "8f", 0.1072, 0.1964, 0.5861]]}}, "notes_on_the_results": {"notes": ["The states at the Fermi level are averaged over about 0.1 eV. Its bands overlap so little that this average may be what gives it most of them, so they and the Sommerfeld coefficient are only rough.", "The crystal's relaxation began in space group C2/c with 14 atoms in the primitive cell, and didn't keep that symmetry.", "Through its 2 to 4 As, each Ca shares edges with 0 to 5 Ca, and corners with 13 to 16 Ca (Ca–As–Ca 70 to 153°).", "Only some starts reach its moments, and DFT often gives such a metal moments that the real one lacks, so this one's may not be real.", "It has no gap, as the valence and conduction bands overlap, by at least 0.15 eV.", "Its bands, in r²SCAN+rVV10, touch or overlap only slightly, and that functional can close a real gap."]}, "run_times": {"relaxation_and_ground_state": ["The learned potential PET-MAD, first guess at the structure, which DFT may not use (14 atoms): 13 s on 4 vCPUs (AMD EPYC).", "r²SCAN+rVV10 single point, 13 runs: from 6 s (14 atoms, 100 k-points, light settings) to 76 s (14 atoms, 100 k-points, spin-polarised, light settings) on 16 vCPUs (AMD EPYC), summing to 6.6 min.", "r²SCAN+rVV10 relaxation, 6 runs (14 atoms): from 21 s (100 k-points, 5 steps) to 3.2 min (240 k-points, spin-polarised, 2 steps) on 16 vCPUs (AMD EPYC), summing to 12 min.", "r²SCAN+rVV10 single point with band energies, 3 runs (14 atoms, 240 k-points, spin-polarised): from 2.2 min (bands at 15 k-points) to 3.0 min (bands at 329 k-points) on 16 vCPUs (AMD EPYC), summing to 7.5 min.", "Together these used 6.9 vCPU-hours."]}}